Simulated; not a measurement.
{"subject": "A step of wet etching: the Si–Si bond of SiH(SiH₃)₂–SiH₃, attacked in water by F⁻, with 6 further water molecules", "context": "The cluster is a free molecule that stands for one site of silicon, with no lattice to hold it. The etchant is met in ammonium fluoride and buffered HF. Clusters and etchants are crossed systematically, so this needn't be a workable etch, and one step's rate isn't a film's etch rate.", "cluster_smiles": "[SiH3][SiH:1]([SiH3])[SiH3:2]", "etchant_smiles": "[F-:3]", "numbered_atoms": "1 is the centre, 2 leaves it, and 3 or an atom like it attacks. Protons on N, O, S and halogens are free to move, so the names are of the starting forms.", "total_charge": -1, "method": {"search": "A learned potential (OrbMol-v2), with a correction for the solvent that we fitted to DFT, searched at random for the complexes, intermediates and saddles, with protons passing directly or by way of the other molecules. It kept only paths on which the named etchant breaks the named bond, though a water may bind the centre too, and which leave the cluster's other bonds whole. So an attack by another of the molecules, on another bond or on a capping group may be faster. Most of that search ran on a quicker network that we taught to copy the potential, which then refined the lowest. All structures are closed shells, so no path by way of radicals, or of the solid's own electrons and holes, was searched.", "structures_and_vibrations": "B3LYP-D4 in PySCF, in a C-PCM continuum of water with SMD's radii (but at least 2 Å for metals), then converged the lowest candidates, followed each saddle downhill to both its ends by relaxations in short steps, and gave the vibrations, by differences of its forces. Its basis is def2-SVP on H to F, and def2-TZVP on heavier atoms without the main groups' f functions, with diffuse functions on N, chalcogens and halogens. Every structure, vibration and energy here is from DFT or beyond. ", "energies": "Final energies are single points by PySCF, in the def2-TZVPD basis with density fitting, in SMD's continuum of water at 25 °C, with SMD18's radii for Br and I and at least 2 Å for each metal. Elements past Kr have def2's scalar-relativistic core potentials, and there is no other relativity, no spin–orbit coupling and no counterpoise correction. The second continuum is C-PCM, with 1.2 times the van der Waals radii (1.32 Å for H, and at least 2.4 Å for metals) and no surface tensions. The values in a vacuum are on the same structures. There most ions with two or more negative charges don't bind their last electrons, which only the basis holds in. CCSD(T) is a composite estimate of its basis limit in a vacuum, with ωB97M-V's solvation energy added: Hartree–Fock in quadruple zeta, MP2's correlation extrapolated from triple and quadruple zeta (both by PySCF), and Psi4's DLPNO-CCSD(T) less its local MP2 in triple zeta, with its normal cut-offs, but for a tight one on pairs and looser ones on triples. The bases are jun-cc-pV(n+d)Z for H, B to F and Al to Cl, cc-pwCVnZ for the d block, and aug-cc-pwCVnZ less its highest diffuse shell for the heavier p block, with core potentials from Cu on. The d block's outer cores and the heavier p block's d shells are correlated, and other cores are frozen. On 14 small reactions of ours, the local approximation was 0.014 eV (0.6% of their mean size) from canonical CCSD(T) on average, and at most 0.04 eV (3%), and bound every complex a little too weakly.", "charges_and_bond_orders": "Charges, Wiberg's bond orders (both in intrinsic atomic orbitals) and frontier levels are ωB97M-V's in SMD. Atoms are numbered by their lines in that point's own structure, and angles are in degrees.", "free_energies": "A free energy adds to each method's energy the zero-point and thermal terms of a rigid rotor and harmonic oscillator, with Grimme's free-rotor entropy for soft modes, at 1 mol/L. Each state is the lowest arrangement that was found for it, with no symmetry number or entropy of conformers, so values are for one bond. Changes of conformer and of hydrogen bonds, the moves of protons away from an intermediate's centre or within the reactants' and products' complexes, and a metal's uptake of water are all taken to be fast.", "barriers_and_rates": "The barrier is the largest rise in free energy along the path, from the separate reactants, their complex, or any intermediate that is reached before that rise's top. B3LYP-D4, with estimated thermal terms, judges which minima off the path are so reached. But where such a minimum seemed deep enough to raise the barrier, and its way in lay within about 30 kJ/mol of that top, ωB97M-V at 25 °C settles it for all methods. Every method's barrier is along the path that is lowest by ωB97M-V, which needn't be its own lowest. Rates are Eyring's, with no tunnelling or recrossing. The continuum is that of pure water at 25 °C at every temperature, which is a rough stand-in for a hot or concentrated bath, and its own entropy is counted in the energy. Bringing molecules together costs a gas's entropy here, so a barrier from the separate reactants probably grows too fast with temperature, by roughly 15 kJ/mol in 100 K, and these rates give no reliable activation energy."}, "known_errors": "These calculations missed their check against measurements, in every method. On 31 measured rates of molecules in water, ωB97M-V's barriers are 13 kJ/mol (17%) off on average, which is over a hundredfold in rate. It orders 49 of 53 clearly different pairs of molecules' rates rightly, but its differences are about as far off as the measured ones are large. Against 19 etch rates of Si, Ge and their compounds, each taken as one site's barrier, it's 27 kJ/mol (30%) off, and orders only 16 of 21 clear pairs rightly, so it doesn't predict selectivities. Its 22 activation energies are 30 kJ/mol (51%) too low on average. No molecule tested an oxidation, fluoride's attack on Si, or any bond of Si or Ge but Si–O, and nothing tested HfO₂, ZrO₂, a low-k film or any III–V compound but AlN. For Si–Si and Si–H bonds, ωB97M-V's barriers are 4 kJ/mol (5%) off on average against five etch rates of silicon, in baths with no oxidant. In our own tests, three new searches in place of the one, with an earlier and less thorough way of following them up, moved 102 barriers by 4 kJ/mol (6%) on average, 13 of them by over 10, and by at most 26. Converging and vibrating the structures again in a triple-zeta basis on every atom moved 21 smaller cases' barriers by 1.2 kJ/mol (1.4%) on average, and by at most 4. The forces leave out the grid's response. Adding it, on a finer grid, moved 34 structures' free energies by 0.3 kJ/mol on average (0.4% of a typical barrier), and by at most 3.", "separate_reactants": {"about": "The zero of every level is the cluster alone at 1 mol/L, and the etchant together with its waters at 1 mol/L, each in the continuum. The etchant's waters are arranged as in a further search, for forms with fewer hydrogen bonds, whose softer vibrations lower the free energy. ", "cluster": {"centre": "Si2", "centre's_charge": -0.0, "centre's_neighbours": [{"atoms": "Si2–Si4", "group": "SiH₃, which leaves", "length_ang": 2.346, "bond_order": 1.0, "charge": 0.41}, {"atoms": "Si2–Si1", "group": "SiH₃", "length_ang": 2.346, "bond_order": 1.0, "charge": 0.41, "angle_from_the_leaving_atom": 110}, {"atoms": "Si2–Si3", "group": "SiH₃", "length_ang": 2.346, "bond_order": 1.0, "charge": 0.41, "angle_from_the_leaving_atom": 110}, {"atoms": "Si2–H8", "group": "H", "length_ang": 1.491, "bond_order": 0.96, "charge": -0.09, "angle_from_the_leaving_atom": 109}], "highest_filled_eV": -9.767, "lowest_empty_eV": 1.078}, "etchant_with_its_waters": {"molecules": "F⁻ + 6 H₂O", "highest_filled_eV": -11.14, "imaginary_modes_counted_as_real_per_cm": ["4i"]}}, "mechanism": "direct: no adduct of the new group was found to lie on the path", "lowest_path_found": [{"point": "the reactants' complex", "molecules": "Si₄H₁₀ + F⁻ + 6 H₂O", "free_energy_at_25_C_kJ_per_mol": {"ωB97M-V": 42.2, "PBE0-D3(BJ)": 45.3, "r²SCAN-D4": 41.5, "LC-ωPBE-D3(BJ)": 48.6, "ωB97M-V in C-PCM": 38.6}, "energy_without_thermal_terms_by_ωB97M-V_kJ_per_mol": -39.4, "centre": "Si2", "centre's_charge": 0.03, "centre's_neighbours": [{"atoms": "Si2–Si4", "group": "SiH₃, which leaves", "length_ang": 2.345, "bond_order": 1.0, "charge": 0.42}, {"atoms": "Si2–Si1", "group": "SiH₃", "length_ang": 2.344, "bond_order": 1.0, "charge": 0.42, "angle_from_the_leaving_atom": 111}, {"atoms": "Si2–Si3", "group": "SiH₃", "length_ang": 2.345, "bond_order": 1.0, "charge": 0.42, "angle_from_the_leaving_atom": 111}, {"atoms": "Si2–H15", "group": "H", "length_ang": 1.497, "bond_order": 0.94, "charge": -0.12, "angle_from_the_leaving_atom": 108}]}, {"point": "held point 1", "what": "No lower saddle was found for this part, in which Si2–F5 forms and Si2–Si4 breaks. In its place this is the structure relaxed with Si2–Si4 held apart, from which DFT falls to the bonded side when it's let go.", "force_left_on_that_bond_eV_per_ang": 0.08, "free_energy_at_25_C_kJ_per_mol": {"ωB97M-V": 128.2, "PBE0-D3(BJ)": 134.6, "r²SCAN-D4": 134.8, "LC-ωPBE-D3(BJ)": 154.1, "ωB97M-V in C-PCM": 119.8}, "energy_without_thermal_terms_by_ωB97M-V_kJ_per_mol": 53.8, "centre": "Si2", "centre's_charge": 0.7, "centre's_neighbours": [{"atoms": "Si2–Si4", "group": "SiH₃, which leaves", "length_ang": 3.817, "bond_order": 0.05, "charge": -0.29}, {"atoms": "Si2–Si1", "group": "SiH₃", "length_ang": 2.353, "bond_order": 0.97, "charge": 0.36, "angle_from_the_leaving_atom": 70}, {"atoms": "Si2–Si3", "group": "SiH₃", "length_ang": 2.352, "bond_order": 0.97, "charge": 0.36, "angle_from_the_leaving_atom": 68}, {"atoms": "Si2–F5", "group": "F", "length_ang": 1.657, "bond_order": 0.58, "charge": -0.58, "hydrogen_bonds_accepted": 1, "angle_from_the_leaving_atom": 82}, {"atoms": "Si2–H15", "group": "H", "length_ang": 1.493, "bond_order": 0.9, "charge": -0.15, "angle_from_the_leaving_atom": 176}], "other_imaginary_modes_counted_as_real_per_cm": ["42i"]}, {"point": "intermediate 1", "what": "an intermediate with the bond broken and a new group on the centre", "molecules": "Si₃H₇F + SiH₃⁻ + 6 H₂O", "free_energy_at_25_C_kJ_per_mol": {"ωB97M-V": 118.1, "PBE0-D3(BJ)": 127.0, "r²SCAN-D4": 123.8, "LC-ωPBE-D3(BJ)": 143.5, "ωB97M-V in C-PCM": 105.6}, "energy_without_thermal_terms_by_ωB97M-V_kJ_per_mol": 43.6, "centre": "Si2", "centre's_charge": 0.72, "centre's_neighbours": [{"atoms": "Si2–Si4", "group": "SiH₃, which leaves", "length_ang": 6.165, "bond_order": 0, "charge": -0.3}, {"atoms": "Si2–Si1", "group": "SiH₃", "length_ang": 2.346, "bond_order": 0.97, "charge": 0.37, "angle_from_the_leaving_atom": 102}, {"atoms": "Si2–Si3", "group": "SiH₃", "length_ang": 2.349, "bond_order": 0.97, "charge": 0.36, "angle_from_the_leaving_atom": 34}, {"atoms": "Si2–F5", "group": "F", "length_ang": 1.68, "bond_order": 0.53, "charge": -0.63, "hydrogen_bonds_accepted": 0, "angle_from_the_leaving_atom": 138}, {"atoms": "Si2–H15", "group": "H", "length_ang": 1.481, "bond_order": 0.92, "charge": -0.15, "angle_from_the_leaving_atom": 99}]}, {"point": "saddle 1", "what": "Between the two ends of its descents, Si2–O9 forms, H29 moves from O9 to O10 and H31 moves from O10 to Si4.", "unstable_mode_per_cm": "1275i", "that_mode_mostly_changes": ["O10–H31", "Si4–H31"], "free_energy_at_25_C_kJ_per_mol": {"ωB97M-V": 133.5, "PBE0-D3(BJ)": 137.0, "r²SCAN-D4": 126.2, "LC-ωPBE-D3(BJ)": 152.8, "ωB97M-V in C-PCM": 118.0}, "energy_without_thermal_terms_by_ωB97M-V_kJ_per_mol": 72.4, "centre": "Si2", "centre's_charge": 0.72, "centre's_neighbours": [{"atoms": "Si2–Si4", "group": "SiH₃, which leaves", "length_ang": 5.924, "bond_order": 0, "charge": 0.03}, {"atoms": "Si2–Si1", "group": "SiH₃", "length_ang": 2.345, "bond_order": 0.97, "charge": 0.37, "angle_from_the_leaving_atom": 94}, {"atoms": "Si2–Si3", "group": "SiH₃", "length_ang": 2.346, "bond_order": 0.97, "charge": 0.36, "angle_from_the_leaving_atom": 40}, {"atoms": "Si2–F5", "group": "F", "length_ang": 1.69, "bond_order": 0.51, "charge": -0.64, "hydrogen_bonds_accepted": 0, "angle_from_the_leaving_atom": 141}, {"atoms": "Si2–O9", "group": "OH₂", "length_ang": 2.385, "bond_order": 0.18, "charge": -0.75, "hydrogen_bonds_accepted": 1, "angle_from_the_leaving_atom": 40}, {"atoms": "Si2–H15", "group": "H", "length_ang": 1.48, "bond_order": 0.92, "charge": -0.15, "angle_from_the_leaving_atom": 105}], "other_changing_bonds": [{"atoms": "Si4–H31", "length_ang": 1.813, "bond_order": 0.6}, {"atoms": "O10–H31", "length_ang": 1.279, "bond_order": 0.36}]}, {"point": "the products' complex", "molecules": "Si₃H₈OF⁻ + SiH₄ + 5 H₂O", "free_energy_at_25_C_kJ_per_mol": {"ωB97M-V": -3.1, "PBE0-D3(BJ)": 20.9, "r²SCAN-D4": 9.8, "LC-ωPBE-D3(BJ)": 14.2, "ωB97M-V in C-PCM": -16.4}, "energy_without_thermal_terms_by_ωB97M-V_kJ_per_mol": -68.8, "centre": "Si2", "centre's_charge": 0.78, "centre's_neighbours": [{"atoms": "Si2–Si4", "group": "SiH₄, which leaves", "length_ang": 4.645, "bond_order": 0, "charge": 0.57}, {"atoms": "Si2–Si1", "group": "SiH₃", "length_ang": 2.358, "bond_order": 0.94, "charge": 0.31}, {"atoms": "Si2–Si3", "group": "SiH₃", "length_ang": 2.359, "bond_order": 0.94, "charge": 0.31}, {"atoms": "Si2–F5", "group": "F", "length_ang": 1.834, "bond_order": 0.37, "charge": -0.7, "hydrogen_bonds_accepted": 0}, {"atoms": "Si2–O9", "group": "OH", "length_ang": 1.828, "bond_order": 0.49, "charge": -0.87, "hydrogen_bonds_accepted": 2}, {"atoms": "Si2–H15", "group": "H", "length_ang": 1.49, "bond_order": 0.9, "charge": -0.18}]}], "barrier": {"at_25_C_kJ_per_mol": {"ωB97M-V": 133.5, "PBE0-D3(BJ)": 137.0, "r²SCAN-D4": 134.8, "LC-ωPBE-D3(BJ)": 154.1, "ωB97M-V in C-PCM": 119.8}, "range_over_the_methods_kJ_per_mol": 34.3, "that_range_as_percent_of_ωB97M-V's_barrier": 26, "by_ωB97M-V_it_runs": "from the separate reactants to saddle 1", "its_parts_by_ωB97M-V_kJ_per_mol": {"energy_in_a_vacuum": -27.5, "the_continuum": 99.9, "zero_point_energy": -3.8, "thermal_enthalpy": -6.2, "minus_T_times_entropy": 71.0}, "the_same_rise_by_the_structures'_B3LYP-D4_kJ_per_mol": 142.7}, "rates": [{"celsius": 25, "barrier_by_ωB97M-V_kJ_per_mol": 133.5, "log10_of_the_rate_per_second_with_1_mol_per_L_of_etchant": {"ωB97M-V": -10.6, "PBE0-D3(BJ)": -11.2, "r²SCAN-D4": -10.8, "LC-ωPBE-D3(BJ)": -14.2, "ωB97M-V in C-PCM": -8.2}, "log10_of_the_dilute_rate_constant_from_the_separate_reactants_by_ωB97M-V_L_per_mol_s": -10.6}, {"celsius": 80, "barrier_by_ωB97M-V_kJ_per_mol": 146.1, "log10_of_the_rate_per_second_with_1_mol_per_L_of_etchant": {"ωB97M-V": -8.7, "PBE0-D3(BJ)": -9.3, "r²SCAN-D4": -8.9, "LC-ωPBE-D3(BJ)": -11.8, "ωB97M-V in C-PCM": -6.7}}], "net_reaction": {"about": "That bond's reaction with the neutral reagent, between separate molecules in the continuum with no explicit water, each at 1 mol/L but for water, which is pure. Against eight measured equilibria, ωB97M-V's net reactions are 28 kJ/mol (109%) too favourable for the four in which HF replaces a borate's OH, and 6 (47%) off on average for the rest. Against the NBS tables (Wagman et al., J. Phys. Chem. Ref. Data 11, Suppl. 2, 1982), ωB97M-V in SMD hydrates a lone HF 14 kJ/mol (43%) too weakly, and a water 4 kJ/mol (16%) too strongly, which by itself makes the side with HF too high.", "smiles": "F + [SiH3][SiH]([SiH3])[SiH3] >> F[SiH]([SiH3])[SiH3] + [SiH4]", "free_energy_at_25_C_kJ_per_mol": {"ωB97M-V": -92.4, "PBE0-D3(BJ)": -68.5, "r²SCAN-D4": -85.0, "LC-ωPBE-D3(BJ)": -76.4, "CCSD(T)": -84.6, "ωB97M-V in C-PCM": -93.7}, "energy_without_thermal_terms_by_ωB97M-V_kJ_per_mol": -83.6}, "other_saddles_or_held_points": {"about": "These are the structures' own B3LYP-D4 energies, with no thermal terms, above the reactants' complex. None is on the paths above.", "list": [{"between": ["the reactants' complex", "an adduct"], "is_a_saddle": true, "energy_kJ_per_mol": 86.3, "changing_bonds_ang": ["Si–O 1.92", "F–H 1.35", "O–H 1.29", "O–H 1.14", "O–H 1.07"]}, {"between": ["intermediate 1", "an adduct"], "is_a_saddle": false, "energy_kJ_per_mol": 103.6, "changing_bonds_ang": ["Si–Si 4.21"]}, {"between": ["the products' complex", "an intermediate with the bond broken and a new group on the centre"], "is_a_saddle": true, "energy_kJ_per_mol": 109.5, "changing_bonds_ang": ["Si–H 1.91", "O–H 1.18"]}, {"between": ["the products' complex", "an adduct"], "is_a_saddle": true, "energy_kJ_per_mol": 137.1, "changing_bonds_ang": ["Si–H 1.79", "O–H 1.32"]}, {"between": ["the reactants' complex", "an intermediate with the bond broken and a new group on the centre"], "is_a_saddle": true, "energy_kJ_per_mol": 145.4, "changing_bonds_ang": ["Si–O 3.22"]}]}, "starts_in_the_search": 8161, "series": ["Si–SiH₃, with H or SiH₃ on the centre, in which what changes is the number of SiH₃ groups on the centre", "SiH–SiH₃, with SiH₃ or GeH₃ on the centre, in which what changes is the number of GeH₃ groups on the centre", "MH with three M′H₃ groups, one of which leaves, in which what changes is the elements M and M′", "SiH–SiH₃, with SiH₃ or OSiH₃ on the centre, in which what changes is the number of OSiH₃ groups on the centre", "SiH(SiH₃)₂–SiH₃ with each etchant"], "structures_ang": {"the separate cluster": ["Si -0.854 -2.035 -0.219", "Si -0.554 0.232 0.304", "Si -0.176 1.452 -1.663", "Si 1.281 0.477 1.745", "H 0.366 -2.557 -0.890", "H -1.093 -2.835 1.012", "H -2.010 -2.222 -1.136", "H -1.780 0.748 0.977", "H 1.048 0.942 -2.337", "H 0.017 2.896 -1.365", "H -1.322 1.314 -2.602", "H 1.491 1.907 2.096", "H 1.077 -0.292 3.001", "H 2.510 -0.028 1.078"], "the reactants' complex": ["Si 0.860 2.778 -1.013", "Si 1.286 1.052 -2.541", "Si -0.686 -0.092 -3.089", "Si 2.895 -0.429 -1.696", "F 0.226 -0.083 -0.150", "O -1.931 1.536 3.202", "O -0.126 -2.657 0.035", "O -2.233 -2.033 1.745", "O -0.604 -0.912 3.752", "O 1.451 0.011 2.139", "O -2.168 0.530 0.599", "H 1.638 2.608 0.241", "H -0.583 2.864 -0.670", "H 1.248 4.098 -1.590", "H 1.831 1.662 -3.795", "H -1.867 0.486 -2.395", "H -0.599 -1.535 -2.744", "H -0.958 -0.009 -4.553", "H 3.340 -0.039 -0.333", "H 2.381 -1.822 -1.642", "H 4.108 -0.445 -2.564", "H -2.078 1.321 2.255", "H -1.475 0.731 3.534", "H 1.021 -0.007 1.239", "H -1.536 -2.399 1.152", "H -0.395 -2.982 -0.837", "H -2.409 -1.151 1.348", "H -1.245 0.346 0.258", "H -1.177 -1.388 3.108", "H 2.237 -0.547 2.051", "H 0.182 -0.644 3.219", "H 0.042 -1.684 -0.099", "H -2.675 0.837 -0.166"], "held point 1": ["Si 2.472 -2.712 0.274", "Si 2.970 -0.504 0.920", "Si 3.606 0.956 -0.810", "Si 0.438 -0.507 -1.937", "F 1.676 0.110 1.752", "O -3.750 0.820 0.272", "O -1.874 1.547 2.233", "O -0.235 2.165 0.049", "O -2.426 2.293 -1.597", "O -0.830 -1.032 2.559", "O -2.365 -1.589 0.339", "H 3.032 -2.977 -1.075", "H 3.098 -3.671 1.227", "H 1.009 -2.961 0.266", "H 4.032 -0.518 1.969", "H 2.765 2.177 -0.830", "H 5.015 1.390 -0.565", "H 3.573 0.283 -2.131", "H 0.002 0.383 -3.102", "H 1.249 -1.500 -2.759", "H -0.843 -1.352 -1.899", "H -4.714 0.908 0.224", "H -3.383 1.353 -0.480", "H -1.590 2.301 -1.063", "H -1.525 0.660 2.482", "H -0.735 1.918 0.864", "H 0.159 1.324 -0.285", "H -2.206 1.782 -2.392", "H 0.055 -0.783 2.243", "H -1.327 -1.299 1.747", "H -2.644 1.343 1.659", "H -2.918 -0.774 0.289", "H -1.784 -1.534 -0.443"], "intermediate 1": ["Si 1.531 -0.507 3.305", "Si 1.738 1.475 2.066", "Si -0.269 2.488 1.387", "Si -3.133 1.100 -1.694", "F 2.372 2.565 3.176", "O -0.645 -0.860 -3.088", "O 1.313 0.787 -2.141", "O 2.213 -2.579 -0.202", "O 0.975 -0.172 0.367", "O -1.565 -1.193 0.205", "O -0.280 -3.074 -1.408", "H 0.185 -1.106 3.109", "H 1.708 -0.245 4.760", "H 2.553 -1.506 2.895", "H 2.815 1.472 1.049", "H -1.421 1.619 1.738", "H -0.289 2.721 -0.081", "H -0.460 3.799 2.068", "H -2.506 2.344 -2.316", "H -4.377 1.043 -2.576", "H -3.774 1.789 -0.494", "H -1.403 -0.437 -2.614", "H -0.480 -1.689 -2.579", "H 0.616 0.221 -2.566", "H 0.970 1.692 -2.200", "H 1.870 -1.692 0.064", "H 2.933 -2.390 -0.823", "H 1.103 0.223 -0.536", "H 0.046 -0.510 0.371", "H -2.048 -0.583 -0.427", "H -2.115 -1.228 1.003", "H 0.637 -2.999 -1.061", "H -0.813 -2.570 -0.755"], "saddle 1": ["Si 1.097 3.191 1.151", "Si 2.599 1.402 0.945", "Si 2.127 -0.534 2.183", "Si -1.591 -2.755 1.441", "F 3.971 1.996 1.735", "O -3.116 0.072 -1.638", "O 0.420 1.531 -2.806", "O 0.724 -1.989 -1.438", "O 0.747 0.533 -0.280", "O -1.688 0.213 0.591", "O -1.034 -0.751 -3.248", "H 0.684 3.699 -0.185", "H 1.688 4.330 1.908", "H -0.127 2.754 1.874", "H 3.173 1.194 -0.404", "H 0.735 -0.491 2.699", "H 3.043 -0.656 3.351", "H 2.277 -1.761 1.358", "H -2.827 -3.614 1.297", "H -0.596 -3.554 0.617", "H -1.140 -3.105 2.841", "H -2.640 0.154 -0.757", "H -3.806 -0.591 -1.491", "H -0.139 0.756 -3.074", "H -0.172 2.297 -2.849", "H 0.818 -1.131 -0.959", "H 0.276 -2.571 -0.800", "H 0.646 0.983 -1.156", "H -0.189 0.472 0.104", "H -1.981 0.741 1.350", "H -1.685 -1.002 0.993", "H -0.470 -1.295 -2.652", "H -1.822 -0.517 -2.699"], "the products' complex": ["Si -0.283 2.387 1.586", "Si 0.884 0.352 1.819", "Si 2.835 -0.094 0.571", "Si 1.959 3.324 -1.585", "F 1.966 1.219 3.019", "O -1.224 -2.733 -2.075", "O -0.459 -0.089 -2.058", "O 0.312 -3.160 0.222", "O -0.222 -0.591 0.711", "O -2.797 -0.855 1.289", "O -3.685 -2.217 -0.905", "H -1.283 2.401 0.478", "H 0.624 3.549 1.351", "H -1.041 2.714 2.833", "H 0.497 -0.576 2.920", "H 3.710 1.104 0.415", "H 2.581 -0.618 -0.804", "H 3.676 -1.124 1.256", "H 2.884 3.813 -0.536", "H 0.909 4.342 -1.837", "H 1.325 2.061 -1.145", "H -0.677 -3.004 -1.301", "H -2.127 -2.609 -1.695", "H 0.428 -0.008 -2.440", "H -0.704 -1.042 -2.171", "H 0.126 -2.215 0.490", "H -0.137 -3.705 0.885", "H -0.248 -0.291 -0.224", "H -1.822 -0.720 1.098", "H -3.171 0.038 1.341", "H 2.718 3.080 -2.838", "H -4.143 -3.007 -0.581", "H -3.411 -1.724 -0.088"]}, "run_times": ["search by a learned potential (OrbMol-v2) plus a model of solvation (33 atoms): 1,115 s on 32 vCPUs (AMD EPYC).", "convergence of saddles, with the descents to their ends, by B3LYP-D4 in C-PCM water, in PySCF, 10 runs (33 atoms): 220 to 1,477 s each on 16 vCPUs (AMD EPYC, Intel Xeon).", "relaxation of the lowest candidates by B3LYP-D4 in C-PCM water, in PySCF, 3 runs (33 atoms): 502 to 851 s each on 16 vCPUs (AMD EPYC, Intel Xeon).", "vibrations by B3LYP-D4 in C-PCM water, in PySCF, 5 runs (33 atoms): 779 to 1,058 s each on 32 vCPUs (AMD EPYC, Intel Xeon).", "def2-TZVPD single points in PySCF, in four functionals in SMD water, and in ωB97M-V also in C-PCM and a vacuum, 10 runs (33 atoms): 602 to 1,041 s each on 8 vCPUs (AMD EPYC, Intel Xeon).", "search by a learned potential (OrbMol-v2) plus a model of solvation, 3 runs (11 to 19 atoms): 21 to 645 s each on 16 vCPUs (AMD EPYC).", "relaxation of the lowest candidates by B3LYP-D4 in C-PCM water, in PySCF, 5 runs (2 to 19 atoms): 12 to 289 s each on 4 vCPUs (AMD EPYC).", "vibrations by B3LYP-D4 in C-PCM water, in PySCF, 2 runs (14 to 19 atoms): 98 to 385 s each on 16 vCPUs (AMD EPYC).", "search by a learned potential (OrbMol-v2) plus a model of solvation, 2 runs (2 to 5 atoms): 11 to 16 s each on 4 vCPUs (AMD EPYC).", "vibrations by B3LYP-D4 in C-PCM water, in PySCF, 3 runs (2 to 11 atoms): 7 to 182 s each on 4 vCPUs (AMD EPYC).", "def2-TZVPD single points in PySCF, in four functionals in SMD water, and in ωB97M-V also in C-PCM and a vacuum, 5 runs (2 to 19 atoms): 11 to 246 s each on 4 vCPUs (AMD EPYC)."]}